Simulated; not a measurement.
{"formula": "YZrO3", "space_group": "C2", "property": "electronic permittivity and Born charges", "method": {"name": "HSE06 perturbation theory, with the ions held, on the structure from r²SCAN", "program": "dft", "known_error": "In our tests of HSE06 on 19 crystals without moments, the electronic permittivity was typically 2% from the measured one, and at worst 35% too low."}, "notes": ["Those differ slightly, which adds to the error of any difference between the runs, and can by itself fail a check.", "The indices and the reflectance, at normal incidence, hold well below the gap and above the vibrations, and the polarisability is by Clausius and Mossotti's relation. A single permittivity is a mean over directions, and the single index and the reflectance follow from the mean electronic permittivity. The principal indices are listed lowest first, and the birefringence is their spread.", "Tensors have x along a and y in the plane of a and b, and a Born tensor is that of the atom at its site's listed position, with a row for each direction of the field. An element's sites are numbered in the structure's order.", "The structure's stability wasn't tested in HSE06."], "caution": "Some of these results are doubtful; see the notes after them.", "values": {"electronic_permittivity": 5.93, "refractive_index": 2.43, "principal_refractive_indices": [2.351, 2.47, 2.481], "birefringence": 0.129, "reflectance_below_the_gap": 0.174, "electronic_polarisability_Å3_per_formula_unit": 10.3, "electronic_permittivity_tensor": [[5.6, 0, 0.19], [0, 6.15, 0], [0.19, 0, 6.02]], "born_charges_e": [{"site": "Y1", "mean": 4.32, "tensor": [[4.01, 0, 0.42], [0, 3.78, 0], [0.49, 0, 5.18]]}, {"site": "Y2", "mean": 4.2, "tensor": [[5.41, 0, 0.49], [0, 3.38, 0], [0.21, 0, 3.81]]}, {"site": "Y3", "mean": 3.31, "tensor": [[3.22, 0.49, 0.13], [0.5, 3.03, -0.06], [-0.34, 0.16, 3.67]]}, {"site": "Y4", "mean": 3.39, "tensor": [[3.85, 0.18, -0.31], [-0.03, 3.1, 0.35], [0.3, 0.44, 3.21]]}, {"site": "Y5", "mean": 3.56, "tensor": [[4.58, -0.07, -0.56], [-0.37, 3.43, 0.35], [-0.41, 0.08, 2.67]]}, {"site": "Zr1", "mean": 3.89, "tensor": [[3.21, 0, 1.27], [0, 4.05, 0], [0.85, 0, 4.42]]}, {"site": "Zr2", "mean": 3.96, "tensor": [[3.84, 0, 1.33], [0, 4.47, 0], [1.43, 0, 3.56]]}, {"site": "Zr3", "mean": 4.75, "tensor": [[3.39, 0.18, -0.52], [0.26, 4.92, -0.39], [-0.6, -0.11, 5.93]]}, {"site": "Zr4", "mean": 4.69, "tensor": [[4.16, -0.66, -0.05], [-0.28, 5.29, -0.58], [-0.14, 0.76, 4.61]]}, {"site": "Zr5", "mean": 4.43, "tensor": [[4.5, 0.55, 0.14], [-0.74, 5.01, -0.46], [0.21, -0.48, 3.76]]}, {"site": "O1", "mean": -2.79, "tensor": [[-2.92, 0.34, 0.06], [0.63, -3.14, 0.05], [-0.66, 0.52, -2.31]]}, {"site": "O2", "mean": -2.8, "tensor": [[-2.53, 0.21, -0.37], [-0.16, -3.21, 0.61], [0.19, 0.27, -2.66]]}, {"site": "O3", "mean": -2.65, "tensor": [[-2.32, -0.36, -0.2], [0.59, -3.71, 0.44], [0.06, -0.32, -1.9]]}, {"site": "O4", "mean": -2.73, "tensor": [[-4.18, -0.79, 0.31], [0.33, -1.59, -0.15], [0.25, 0.12, -2.41]]}, {"site": "O5", "mean": -2.46, "tensor": [[-2.73, -0.28, -0.1], [-0.61, -1.83, 0.32], [-0.25, -0.79, -2.82]]}, {"site": "O6", "mean": -2.58, "tensor": [[-2.6, 0.44, 0.27], [0.06, -1.55, 0.25], [0.54, -0.78, -3.59]]}, {"site": "O7", "mean": -2.41, "tensor": [[-2.35, -0.63, -0.28], [0.44, -1.68, -0.27], [-0.2, 0.1, -3.21]]}, {"site": "O8", "mean": -2.93, "tensor": [[-1.82, -0.15, -0.09], [0.32, -4.04, -0.46], [-0.39, -1.09, -2.91]]}, {"site": "O9", "mean": -2.73, "tensor": [[-3.38, -0.48, -0.36], [-0.01, -1.98, 0.09], [-0.55, -0.39, -2.83]]}, {"site": "O10", "mean": -2.78, "tensor": [[-2.4, -0.07, 0.31], [0.94, -3.98, 1.63], [0.22, 0.06, -1.98]]}, {"site": "O11", "mean": -2.77, "tensor": [[-3.14, 0.03, -0.44], [0.42, -2.02, 0.14], [-0.41, -0.25, -3.15]]}, {"site": "O12", "mean": -2.67, "tensor": [[-1.55, -0.01, 0.31], [1.54, -3.9, 0.06], [0.69, -0.53, -2.55]]}]}, "structure": {"cell": {"a": 14.656, "b": 10.292, "c": 10.336, "beta": 134.8}, "sites": [["Y", "2a", 0, 0, 0], ["Y", "2a", 0, 0.4982, 0], ["Y", "4c", 0.0213, 0.2134, 0.7583], ["Y", "4c", 0.0207, 0.7142, 0.2826], ["Y", "4c", 0.2316, 0.9823, 0.461], ["Zr", "2b", 0, 0.4646, 0.5], ["Zr", "2b", 0, 0.968, 0.5], ["Zr", "4c", 0.2286, 0.4822, 0.9979], ["Zr", "4c", 0.2363, 0.7163, 0.7608], ["Zr", "4c", 0.2386, 0.215, 0.7173], ["O", "4c", 0.1135, 0.8464, 0.2172], ["O", "4c", 0.1161, 0.3515, 0.0067], ["O", "4c", 0.1187, 0.338, 0.4819], ["O", "4c", 0.1232, 0.1407, 0.2397], ["O", "4c", 0.1254, 0.5916, 0.5353], ["O", "4c", 0.1281, 0.6257, 0.9997], ["O", "4c", 0.1304, 0.086, 0.7255], ["O", "4c", 0.1304, 0.8399, 0.786], ["O", "4c", 0.1444, 0.5833, 0.2758], ["O", "4c", 0.1478, 0.8501, 0.5417], ["O", "4c", 0.1502, 0.0765, 0.0107], ["O", "4c", 0.1603, 0.3518, 0.7804]], "relaxed_in": "r²SCAN", "starting_structure": "a calculated one from the Alexandria database"}, "ground_state": {"method": "r²SCAN", "program": "dft", "energy_above_hull_meV_per_atom": 87, "magnetic_order": "none"}, "notes_on_the_results": {"notes": ["The field's k-mesh was a little too coarse. So HSE06's response is corrected by two thirds of the change that r²SCAN shows from that mesh to a converged one, since HSE06's electronic permittivity changed by about that share in our tests. Uncorrected, the mean electronic permittivity is 5.89.", "Where the gap without exact exchange is narrow or closed, as it is here, HSE06's electronic permittivity can be far off.", "The remaining notes are on the crystal's structure and ground state.", "Learned potentials relaxed some other structures of this formula and put them higher, and DFT didn't calculate them, so one may still be lower.", "At its size, the gap in r²SCAN is typically 20 to 40% too narrow, by our tests, and can be under half the real one."]}, "run_times": {"this_property": ["HSE06 single point (40 atoms, 24 k-points): 2.4 min on 16 vCPUs (AMD EPYC).", "HSE06 DFPT permittivity and Born charges with their ground state (40 atoms, 24 k-points): 56 min on 32 vCPUs (AMD EPYC).", "r²SCAN DFPT permittivity and Born charges with their ground state (40 atoms, 24 k-points): 9.3 min on 16 vCPUs (AMD EPYC).", "r²SCAN DFPT permittivity and Born charges with their ground state (40 atoms, 72 k-points, further k-points of its own for the field's response): 3.5 min on 16 vCPUs (Intel Xeon).", "Together these used 34 vCPU-hours."]}}